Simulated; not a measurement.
{"formula": "Ag4SiO4", "space_group": "P4_2/n", "property": "point defect", "of": {"defect": "Cl on O's site"}, "method": {"name": "r²SCAN supercell at one k-point, searched from several starting structures in PBEsol, corrected for its size, and set against HSE06's band edges", "program": "VASP 6.6.1, with our DFT code for the band edges and the permittivity, and pydefect 0.10.1 for the correction", "known_error": "Twenty donors' levels were 0.15 eV from measured ones on average, but the seven deeper than 0.1 eV were 0.4 off and the worst 1.4; formation energies were 0.5 eV off for Schottky and Frenkel pairs, nearly all in halides, and a like calculation of neutral oxygen vacancies was 0.8 eV off."}, "notes": ["Charges from +1 to −1 were calculated, in a supercell of 72 atoms whose images lie 10.5 Å apart. There, at one mean-value k-point, away from Γ, VASP relaxed eleven defect structures with PBEsol, and then, with r²SCAN, the best at each charge that the defect held. A relaxation stops, often at its first step in the second functional, once it is predicted to gain under 4 meV more in the first or 8 meV in the second, and that gain is counted. One that runs out of steps may have up to 50 meV left. The size correction (after Kumagai and Oba) uses a static permittivity of 8.6 to 9.1 by axis.", "The remaining notes are on the crystal's structure and ground state.", "r²SCAN puts Cu's and Ag's filled d levels too high, so such a compound's gap is typically 0.8 to 1.5 eV too narrow, and can close."], "caution": "Some of these results are doubtful; see the notes after them.", "structure": {"origin_choice": 2, "cell": {"a": 7.415, "c": 4.758}, "sites": [["Ag", "8g", 0.0733, 0.6389, 0.208], ["Si", "2a", 0.25, 0.25, 0.25], ["O", "8g", 0.0794, 0.1871, 0.0549]], "relaxed_in": "r²SCAN", "starting_structure": "a measured one from the Crystallography Open Database"}, "values": {"host_band_gap_eV": 1.85, "stable_charges": [1, 0], "further_charges_may_be_stable": true, "transition_levels": [{"charges": "+1/0", "above_valence_band_eV": 1.71, "below_conduction_band_eV": 0.14, "kind": "probably a shallow donor"}], "formation_energy_with_fermi_level_at_valence_band_top_eV": {"+1": 1.84, "0": 3.55}, "formation_energy_with_fermi_level_in_mid_gap_eV": 2.76, "growth_for_these_energies": {"chemical_potentials_from_elements_at_0_K_eV": {"Cl": -1.25, "O": -0.42}, "in_equilibrium_with": ["solid SiO₂ from the Materials Project", "solid AgCl from the Materials Project", "solid Ag₃O from the Materials Project"]}, "unpaired_electrons": {"+1": 0, "0": 1}}, "ground_state": {"method": "r²SCAN", "program": "our DFT code", "energy_above_hull_meV_per_atom": 0, "magnetic_order": "none"}, "notes_on_the_results": {"notes": ["Aligned by the mean electrostatic potential, HSE06's valence-band top lies 0.68 eV below r²SCAN's, and its conduction-band bottom 0.20 eV above r²SCAN's, whose gap is 0.97 eV with the supercell's settings. Unless it is said below, a deep level stays put while those edges move, so its depth changes by that edge's shift.", "At a charge of 0 the electron has a wide orbital made of the band's own states, so that electron's energy is counted from the conduction-band bottom, and moves with it from r²SCAN to HSE06.", "At a charge of +1, it has 1 Si at 2.15 Å and 3 Ag at 2.44 to 2.81 Å, where O had 1 Si at 1.64 Å and 3 Ag at 2.12 to 2.58 Å. At a charge of 0, with one unpaired electron and 50% of the atoms' spin on four Ag and two O, it has 1 Si at 2.10 Å and 3 Ag at 2.55 to 2.79 Å, where O had 1 Si at 1.64 Å and 3 Ag at 2.12 to 2.58 Å, and lies 0.3 Å off the site, and 2 Ag atoms have moved 0.7 to 0.8 Å off their sites.", "By these energies the crystal can't form from O₂ at 1000 K and 1 bar (−1.10 eV for O), so the growth that needs the least of that gas is taken, whether or not it is the best.", "At a charge of −1 the extra electrons spread widely from each of the search's usual starting structures that settled in PBEsol, whose conduction band lies too low. So three distorted starting structures were relaxed again at a k-point where that band lies 0.46 eV higher. None gave a settled structure with those electrons localised in the gap. A DX centre isn't ruled out.", "With the Fermi level at the valence-band top, the formation energy is 5.56 eV at a charge of −1. By these runs that charge is never stable, and in a larger cell the defect may not keep it.", "The supercell's shape and volume were held, and the strain around this Cl reaches its images, so the formation energies may be too high or too low.", "The level (+1/0) is probably shallow, since nearly all of its depth is the correction for the cell's size. Only the nearest neighbours are listed, so longer bonds may be left out."]}, "run_times": {"this_property": ["Our DFT code, r²SCAN single point (18 atoms, 45 k-points): 9 s on 4 vCPUs (AMD EPYC).", "Our DFT code, HSE06 single point with band energies (18 atoms, 54 k-points, bands at 2 k-points): 82 s on 16 vCPUs (AMD EPYC).", "Our DFT code, r²SCAN single point with band energies (18 atoms, 64 k-points, bands at 4 k-points): 10 s on 4 vCPUs (AMD EPYC).", "Our DFT code, r²SCAN DFPT Γ-point phonons, permittivity and Born charges with their ground state (18 atoms, 90 k-points, further k-points of its own for the field's response): 4.6 min on 4 vCPUs (Intel Xeon 6975P-C).", "pydefect, finite-size charge corrections, 9 runs: 2 to 3 s each on 4 vCPUs (AMD EPYC), summing to 19 s.", "Its runs, timed or not, include those on the perfect crystal, and any on an element, but not those behind its hull of competing phases."]}}